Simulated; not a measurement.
{"property": "capture of carriers at a defect's level", "host": "monoclinic HfO₂", "formula": "HfO2", "space_group": "P2_1/c", "defect": "La on a site of Hf next to Y on a site of Hf", "symbol": "La_Hf–Y_Hf", "level": "(-1/-2)", "method": "Every value is calculated by DFT, and not measured, in our plane-wave PAW DFT code. Each is under its method's name: the screened hybrid HSE06; DD-r²SCAN, which is r²SCAN with a share of 1/ε∞ = 0.22 of unscreened exact exchange; the middle-range hybrid HISS; or plain r²SCAN, whose gap is too narrow. The cell has 144 sites, on r²SCAN's lattice, with one mean-value k-point and smooth cutoffs centred on 510 eV (HSE06 and HISS) and 540 eV (DD-r²SCAN and r²SCAN). Each charge's start came from a search of many sites, shapes and spins in r²SCAN and HSE06, on an earlier build. HSE06 relaxed those starts. To find two states that a downhill path joins, one charge's structure is then given the other charge and relaxed. Each method relaxed both states at those spins, and followed each along the line through the minima, with closed shells kept unpolarised. Lower electronic states were searched for at both minima's structures, and not at the other points. The points take a looser SCF tolerance than the default, which moved a test's energy by under 0.2 meV. Where the carrier leaves its orbital on the defect, the difference of the two curves is extended as a straight line. Levels have Kumagai and Oba's correction (Phys. Rev. B 89, 195205), and count from that method's own band edges. The ions beyond the cell are added, as a second vibration that a point charge displaces, to the relaxation energies, Huang–Rhys factors, light, barriers and cross-sections. Cross-sections follow Alkauskas, Yan and Van de Walle (Phys. Rev. B 90, 075202), on each method's anharmonic curves. All take HSE06's electron–phonon coupling with the bands within 26 meV of the edge, uncorrected for the cell's charge, and a point charge's Sommerfeld factor at HSE06's harmonic mean mass. That analysis is by our own code. There is no spin–orbit coupling, dispersion term, vibrational entropy or narrowing of the gap by vibrations.", "lab_check": {"result": "This kind missed most of the marks that were set before it was compared with measurements. Only its levels passed. The figures are HSE06's, mostly for Si, Ge and GaN, and no gate oxide or silicon nitride was checked.", "levels": "Passed in HSE06 and DD-r²SCAN, and missed in the other two. 55 of 57 were found, and missed by 0.13 eV on average (10% of the gap), and by up to 0.67. DD-r²SCAN's missed by 0.13, HISS's by 0.18 and r²SCAN's by 0.28. Differences within a host missed by 0.14 eV, which is 90% of their mean size, though those over 0.2 eV had the right sign in 93% of pairs. The only three in oxides (Ga₂O₃ and ZnO) were all about 0.4 eV too shallow (34 to 71% of their depth). HSE06's gaps of GaN and AlN are 8% too narrow, and the other hybrids' 5 to 16% too wide. Oxides' gaps may be further off.", "relaxation_energies": "Missed. 20 were too large by 0.17 eV on average (53% of the measured mean), as an offset and not a factor, and the other hybrids' were larger still. In GaN about 0.07 eV of that comes from how the measured ones are defined. Changes within a host were good to 28%, and those over 0.1 eV had the right sign in 96% of pairs. Ten phonon energies were 37% too low, largely as they leave out the ions beyond the cell.", "light": "Missed. All 16 energies were too low, by 0.45 eV on average (17%; DD-r²SCAN's missed by 12% and HISS's by 11%) and by up to 1.3 in ZnO, though changes over 0.2 eV within a host all had the right sign. Ten widths in GaN were within 11% on average, but their order was unreliable.", "cross_sections": "Missed badly. 30 of 44 got a value. The 16 that release under three times their relaxation energy were off by a median factor of 10, and by up to 10⁵. The other 14 were off by a median factor of about 6,000, and by up to 10¹⁰ or more, nearly all too low, as were all 7 at attractive centres.", "barriers": "Missed. The cross-sections' own had a value for only 11, which missed by 0.02 eV on average, or as much as their size. Of the 16 classical barriers on the curves, 8 were under 0.1 eV, and the rest were 0.12 to 2.3 eV. So a high barrier or a small cross-section here doesn't show that the real capture is slow."}, "known_error": "A random sample, of 69 levels of 25 defects, was repeated in HSE06 in a cell about twice as large, at one k-point. In gaps over 2 eV the levels moved by 0.3% of the gap on average, the relaxation energies by 1.5% of their mean and the barriers by 5% of theirs. In narrower gaps those were 1.3%, 7% and 27%, the last mostly in a few cases. Cross-sections typically moved under twofold, but at worst by over 10⁵ (in Ge). By the later, fuller set of those repeats, about one in nine distances between the minima, and one in seven Huang–Rhys factors, moved by 10% or more. Searching 26 crossings in all coordinates changed their barriers by about 20% of their mean, and lowered 5 by over 0.1 eV. In a small cell, VASP's HSE06 repeated 172 sums of the two relaxation energies to 0.3% of their mean in the wider gaps, and to 0.5% in the narrower. In one more it ended in another electronic state, and was 55% higher. A barrier that rests on an extended curve is rough. Searching 61 defects again, with three times the random moves, found a lower state at 7 of their 183 stable charges (4%).", "definitions": "Q is the mass-weighted distance along the straight line from the higher charge's minimum (x = 0) to the lower's (x = 1). A charge's relaxation energy is its energy at the other's structure above its own minimum. Its phonon energy is from the cell's curvature along Q about that minimum, and its Huang–Rhys factor counts the phonons in its relaxation. A barrier on the curves is the least classical energy at which the two states meet, with the carrier at its band's edge. Tunnelling or a crossing off the line can make a real activation energy far lower, and a repulsive centre's field adds to it. Marcus's is (released − λ)²/4λ, for the mean relaxation energy λ, where the two are within twofold. A capture is inverted if it releases more than the final charge's relaxation energy. Light's energies are vertical ones, between the level and that band's edge. They're given where they lie in the gap and both charges keep the carrier on the defect, and don't show that it glows. A width is at half height, for a Gaussian. It takes one vibration along the line for all those in the cell, and so is narrower than they would give wherever soft and stiff ones both take part. A cross-section is for direct capture by many phonons alone, into one final structure, and is the coefficient over √(3kT/m), with the density-of-states mass. It leaves out capture through excited or hydrogen-like states, other vibrations, Auger capture and light, so a real one can be far larger. The carrier is taken to be in its band, though many oxides trap holes by themselves. A host's atom between the sites, with an empty site beside it, has sometimes just swung aside by about 1 Å, with its bonds whole. A small v is a vacancy.", "notes_with_values_in_HSE06_unless_they_name_another_method": ["In this host HSE06 traps a hole with no defect, about 0.11 eV from its band's edge. So a defect binds one only by as much as its level is deeper than that.", "Some of these results are doubtful; see the notes after them."], "band_gap_eV": {"HSE06": 5.72, "DD-r²SCAN": 6.58, "HISS": 6.58, "r²SCAN": 4.59}, "level_above_valence_band_eV": {"HSE06": 0.86, "DD-r²SCAN": 1.35, "HISS": 1.39, "r²SCAN": 0.25}, "distance_between_the_minima_u½Å": {"HSE06": 3.34, "DD-r²SCAN": 3.53, "HISS": 3.65, "r²SCAN": 2.32}, "longest_move_of_an_atom_Å": {"HSE06": 0.16, "DD-r²SCAN": 0.17, "HISS": 0.18, "r²SCAN": 0.14}, "part_of_each_relaxation_energy_from_ions_beyond_the_cell_eV": 0.28, "states": [{"charge": -1, "net_spin_μB": 1, "structure_in_HSE06": "One La lies on a 7-fold site of Hf, with 7 O at 2.23 to 2.51 Å. One Y lies on a 7-fold site of Hf, with 7 O at 2.16 to 2.35 Å. Those two atoms are 3.52 Å apart.", "relaxation_is_a_rough_one_from_an_extended_curve_in": "HSE06, DD-r²SCAN and r²SCAN", "relaxation_energy_eV": {"HSE06": 0.96, "DD-r²SCAN": 1.18, "HISS": 1.32, "r²SCAN": 0.6}, "phonon_energy_meV": {"HSE06": 26, "DD-r²SCAN": 26, "HISS": 27, "r²SCAN": 16}, "Huang_Rhys_factor": {"HSE06": 30.0, "DD-r²SCAN": 38.0, "HISS": 42.0, "r²SCAN": 23.0}}, {"charge": -2, "net_spin_μB": 0, "structure_in_HSE06": "One La lies on a 7-fold site of Hf, with 7 O at 2.23 to 2.43 Å. One Y lies on a 7-fold site of Hf, with 7 O at 2.17 to 2.35 Å. Those two atoms are 3.49 Å apart.", "relaxation_energy_eV": {"HSE06": 1.31, "DD-r²SCAN": 1.39, "HISS": 1.47, "r²SCAN": 0.81}, "phonon_energy_meV": {"HSE06": 28, "DD-r²SCAN": 28, "HISS": 28, "r²SCAN": 29}, "Huang_Rhys_factor": {"HSE06": 40.0, "DD-r²SCAN": 43.0, "HISS": 46.0, "r²SCAN": 22.0}}], "electron_capture": {"reaction": "La_Hf–Y_Hf(-1) + e⁻ → La_Hf–Y_Hf(-2)", "centre": "repulsive", "energy_released_eV": {"HSE06": 4.86, "DD-r²SCAN": 5.23, "HISS": 5.18, "r²SCAN": 4.34}, "barrier_rests_on_an_extended_curve_in": "r²SCAN", "barrier_on_the_curves_eV": {"DD-r²SCAN": "over 2.5", "HISS": "over 2.5"}, "Marcus's_barrier_eV": {"HSE06": "over 2.5", "DD-r²SCAN": "over 2.5", "HISS": "over 2.5", "r²SCAN": "over 2.5"}, "emitted_light_eV": {"HSE06": 3.55, "DD-r²SCAN": 3.83, "HISS": 3.71, "r²SCAN": 3.53}, "its_width_at_0_K_eV": {"HSE06": 0.55, "DD-r²SCAN": 0.55, "HISS": 0.55, "r²SCAN": 0.53}, "absorbed_light_that_frees_the_carrier_eV": {"HISS": 6.5}, "doubts_on_the_cross_section": "In HSE06 the capture releases over three times its relaxation energy, where one vibration gives far too little, and other routes usually take over.", "direct_multiphonon_cross_section_at_300_K_cm²": {"HSE06": "under 1e-24", "DD-r²SCAN": "under 1e-24", "HISS": "under 1e-24", "r²SCAN": "under 1e-24"}, "in_HSE06": {"coupling_eV_per_u½Å": 0.0061, "coupling_taken_at": "La_Hf–Y_Hf(-1)", "Sommerfeld_factor_at_300_K": 0.009}}, "hole_capture": {"reaction": "La_Hf–Y_Hf(-2) + h⁺ → La_Hf–Y_Hf(-1)", "centre": "attractive", "energy_released_eV": {"HSE06": 0.86, "DD-r²SCAN": 1.35, "HISS": 1.39, "r²SCAN": 0.25}, "barrier_rests_on_an_extended_curve_in": "HSE06, DD-r²SCAN, HISS and r²SCAN", "barrier_on_the_curves_eV": {"HSE06": 0.0, "DD-r²SCAN": 0.01, "HISS": 0.0, "r²SCAN": 0.05}, "Marcus's_barrier_eV": {"HSE06": 0.02, "DD-r²SCAN": 0.0, "HISS": 0.0, "r²SCAN": 0.07}, "emitted_light_eV": {"HISS": 0.08}, "absorbed_light_that_frees_the_carrier_eV": {"HSE06": 2.17, "DD-r²SCAN": 2.75, "HISS": 2.87, "r²SCAN": 1.06}, "doubts_on_the_cross_section": "A value over 1.4e-14 cm² passes what s-wave scattering allows at 300 K, so it only shows that the capture is very fast.", "direct_multiphonon_cross_section_at_300_K_cm²": {"HSE06": 4.8e-13, "DD-r²SCAN": 4.5e-13, "HISS": 5.7e-13, "r²SCAN": 3.9e-14}, "its_range_among_the_hybrids_in_decades": 0.1, "in_HSE06": {"coupling_eV_per_u½Å": 0.019, "coupling_taken_at": "La_Hf–Y_Hf(-1)", "Sommerfeld_factor_at_300_K": 30.0, "coefficient_at_300_K_cm³_per_s": 3.1e-06, "cross_section_cm²": {"150 K": 1.1e-12, "450 K": 2.8e-13}, "its_activation_energy_near_300_K_eV": -0.03}}, "agreement_between_methods": {"the_level_lies": {"in the gap's lower half": "HSE06, DD-r²SCAN, HISS and r²SCAN"}, "the_lower_barrier_on_the_curves_is": {"the hole's": "HSE06, DD-r²SCAN, HISS and r²SCAN"}, "the_electron's_capture_is": {"inverted": "HSE06, DD-r²SCAN, HISS and r²SCAN"}, "the_hole's_capture_is": {"not inverted": "HSE06 and r²SCAN", "inverted": "DD-r²SCAN and HISS"}, "range_of_λ_among_the_hybrids_as_percent_of_its_mean": 20}, "atoms_in_HSE06": {"orbital_that_takes_the_carrier": "By Löwdin's projections at x = 0.5 and one k-point, which can make like atoms differ, it has 58% on O12 (mostly p) and 11% on O16 (mostly p), and 5% on the half of the atoms that is furthest from the defect.", "columns": "atom | place at x = 0, in Å from the defect's middle | move to x = 1, in Å | moments at x = 0 and 1, in μB | Bader charges likewise", "nearest_atoms": ["La1 | 1.14 -1.33 0.17 | -0.03 0.03 0.04 | 0.02 0.00 | 2.18 2.17", "Y1 | -1.14 1.33 -0.17 | 0.00 0.01 -0.01 | 0.00 0.00 | 2.26 2.25", "O1 | -3.00 0.27 -0.49 | -0.01 -0.01 0.00 | 0.00 0.00 | -1.37 -1.37", "O2 | -2.36 2.98 0.56 | 0.01 -0.01 0.01 | 0.00 0.00 | -1.36 -1.37", "O3 | 3.06 -2.36 0.64 | 0.00 0.03 -0.04 | 0.01 0.00 | -1.35 -1.36", "O4 | 2.25 0.50 -0.50 | 0.00 0.01 -0.01 | 0.01 0.00 | -1.34 -1.35", "O5 | -1.96 2.07 -2.16 | 0.00 0.00 -0.01 | 0.00 0.00 | -1.36 -1.36", "O6 | -0.46 -0.12 1.47 | -0.09 0.01 -0.03 | 0.02 0.00 | -1.40 -1.41", "O7 | 0.27 -2.86 -1.31 | 0.00 0.00 0.00 | 0.00 0.00 | -1.39 -1.40", "O8 | 0.48 2.57 -1.24 | 0.00 0.00 -0.01 | 0.00 0.00 | -1.42 -1.42", "O9 | -0.07 -0.18 -1.56 | 0.00 0.01 -0.01 | 0.00 0.00 | -1.40 -1.40", "O10 | 0.02 2.49 1.52 | 0.03 -0.01 -0.01 | 0.00 0.00 | -1.41 -1.42", "O11 | -0.15 -2.90 1.50 | -0.02 -0.01 0.01 | 0.00 0.00 | -1.40 -1.40", "O12 | 2.02 -0.41 2.33 | -0.10 -0.12 0.00 | 0.73 0.00 | -0.87 -1.35", "Hf1 | 3.71 -1.72 2.48 | -0.14 0.07 0.00 | 0.00 0.00 | 2.74 2.74", "Hf2 | 0.52 1.01 2.94 | 0.10 -0.09 -0.04 | 0.00 0.00 | 2.75 2.75", "O13 | 2.32 -3.07 3.14 | 0.02 -0.10 0.00 | 0.03 0.00 | -1.36 -1.37", "O14 | -2.00 -3.14 -2.09 | -0.01 0.01 0.01 | 0.00 0.00 | -1.36 -1.36", "O15 | -0.48 2.49 4.09 | 0.01 -0.01 -0.01 | 0.00 0.00 | -1.41 -1.41", "O16 | 2.37 1.93 3.09 | -0.02 0.12 0.08 | 0.12 0.00 | -1.31 -1.37", "O17 | 5.27 -2.80 1.50 | -0.02 0.01 -0.01 | 0.00 0.00 | -1.40 -1.41", "O18 | 4.69 -2.72 4.07 | -0.03 0.03 -0.01 | 0.00 0.00 | -1.41 -1.41"]}, "curves_in_HSE06": {"columns": "x | Q in u½Å | the cell's energy in eV above its own minimum, of La_Hf–Y_Hf(-1) | of La_Hf–Y_Hf(-2). Brackets mark a point that the curve leaves out, as one charge's electrons are changing their state there or before it, and a dash one that wasn't obtained.", "points": ["-1.63 | -5.45 | 2.608 | 6.938", "-1.21 | -4.04 | 1.407 | 4.916", "-0.80 | -2.69 | 0.609 | 3.296", "-0.41 | -1.37 | 0.154 | 2.028", "0.00 | 0.00 | 0.000 | 1.030", "0.25 | 0.84 | 0.053 | 0.583", "0.50 | 1.67 | 0.202 | 0.261", "0.75 | 2.51 | 0.406 | 0.066", "1.00 | 3.34 | (0.522) | 0.000", "1.37 | 4.57 | (0.687) | 0.144", "1.74 | 5.84 | (1.133) | 0.605", "2.13 | 7.11 | (1.910) | 1.406", "2.52 | 8.44 | – | 2.605"]}, "host_crystal": {"primitive_cell_Å": ["5.1136 0.0000 -0.0068", "0.0000 5.1816 0.0000", "-0.8647 0.0000 5.2237"], "supercell_matrix": [[-1, 2, -1], [1, 2, 1], [2, -1, -1]], "nearest_image_Å": 12.4, "means_over_directions_in_r²SCAN": {"optical_permittivity": 4.55, "static_permittivity": 17.6, "mean_longitudinal_optical_phonon_meV": 83}, "masses_of_one_band_and_valley_in_HSE06": {"electron": {"density_of_states": 1.6, "harmonic_mean": 1.3}, "hole": {"density_of_states": 3.1, "harmonic_mean": 2.7}}}, "notes_on_the_results": {"notes_with_values_in_HSE06_unless_they_name_another_method": ["This La_Hf–Y_Hf(-1) lies 0.17 eV above the lowest that was found at that charge, and so is metastable. The level between the two charges' lowest states is at 1.03 eV from the valence band's edge.", "La_Hf–Y_Hf(-1) is never the lowest charge (a negative U), by at least 0.15 eV: 0 and -2 are equal at 1.18 eV from the valence band's edge.", "In the search for starts this pair at -2 lay above its separated parts at every Fermi level, so there it isn't bound, and would last only while they can't move."]}, "run_times": ["HSE06 relaxation and search for lower electronic states in our DFT code, 4 runs (144 atoms): 31 to 57 s each on one H100.", "HSE06 in our DFT code: both charges' relaxations, the points of both curves, and the searches for lower electronic states (144 atoms): 310 s on one H100.", "HSE06 relaxation of the perfect supercell, and band edges in the primitive cell, in our DFT code (144 atoms): 19 s on one H200.", "HSE06 electron–phonon couplings with the band edges in our DFT code (144 atoms): 172 s on one H100.", "DD-r²SCAN in our DFT code: both charges' relaxations, the points of both curves, and the searches for lower electronic states (144 atoms): 372 s on one H100.", "DD-r²SCAN relaxation of the perfect supercell, and band edges in the primitive cell, in our DFT code (144 atoms): 17 s on one H200.", "HISS in our DFT code: both charges' relaxations, the points of both curves, and the searches for lower electronic states (144 atoms): 465 s on one H100.", "HISS relaxation of the perfect supercell, and band edges in the primitive cell, in our DFT code (144 atoms): 49 s on one H200.", "r²SCAN in our DFT code: both charges' relaxations, the points of both curves, and the searches for lower electronic states (144 atoms): 1,243 s on 32 vCPUs (AMD EPYC 9755).", "r²SCAN relaxation of the perfect supercell, and band edges in the primitive cell, in our DFT code (144 atoms): 20 s on 32 vCPUs (AMD EPYC)."]}